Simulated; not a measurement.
{"formula": "Zr2NbGa", "space_group": "P4/mmm", "property": "relaxed structure and formation energy", "method": {"name": "r²SCAN", "program": "dft", "known_error": "On alloys and other crystals with few anions or none in our tests, it missed measured formation enthalpies by 0.05 eV per atom and volumes by 1.5% on average. Its competing phases and elements may have used any of our builds. Put on one zero, their energies agreed within 0.13 meV per atom in nine of ten, but about one magnetic run in fifty ended in another state."}, "notes": ["A learned potential took the relaxation's first steps, and DFT finished it. No distortion of lower symmetry was looked for, except any that an order of spins or orbitals brings, so the crystal may be unstable against one.", "The hull is built from a list of measured and predicted phases of these elements, in the same method. Most of those were relaxed by a learned potential and then loosely by DFT, which in a few left the potential's cell as it was.", "In our tests the cohesive energies of 22 transition metals missed by 0.4 eV per atom on average, and a compound carries its elements' errors in proportion.", "The states at the Fermi level are averaged over about 0.1 eV.", "The formation energy is relative to ω-Zr (lower in r²SCAN than its usual form), bcc Nb and α-Ga.", "Our list of phases has no other structure of this formula, so none was compared."], "caution": "Some of these results are doubtful; see the notes after them.", "values": {"formation_energy_eV_per_atom": -0.286, "energy_above_hull_meV_per_atom": 111, "cohesive_energy_eV_per_atom": 5.45, "band_gap_eV": 0.0, "states_at_fermi_level_per_eV_per_atom": 0.79, "unenhanced_sommerfeld_coefficient_mJ_per_K2_per_mol_of_atoms": 1.87, "density_g_per_cm3": 7.37, "volume_Å3_per_atom": 19.43, "magnetic_order": "antiferromagnetic", "kind_of_order_is_decided_in_this_method": true, "net_moment_μB_per_formula_unit": 0.0, "dimensions_of_bonding": 3, "is_polar": false, "nearest_neighbours_Å": {"Zr–Ga": 2.96, "Zr–Nb": 2.96}, "neighbours": {"Zr": "4 Nb at 2.96 Å, 4 Ga at 2.96 Å and 4 Zr at 3.16 Å [cuboctahedron]", "Nb": "8 Zr at 2.96 Å and 4 Ga at 3.16 Å [cuboctahedron]", "Ga": "8 Zr at 2.96 Å and 4 Nb at 3.16 Å [cuboctahedron]"}, "shortest_distances_of_other_pairs_Å": {"Nb–Nb": 3.88, "Ga–Ga": 3.88}, "lowest_mixture_of_other_formulas": [{"formula": "Zr2Ga", "space_group": "I4/mcm", "share_of_atoms": 0.75, "formation_energy_eV_per_atom": -0.53, "structure_is_from": "the Materials Project"}, {"formula": "Nb", "share_of_atoms": 0.25}], "energy_above_that_mixture_meV_per_atom": 111}, "structure": {"cell": {"a": 4.474, "c": 3.883}, "sites": [["Zr", "2e", 0, 0.5, 0.5], ["Nb", "1a", 0, 0, 0], ["Ga", "1c", 0.5, 0.5, 0]], "relaxed_in": "r²SCAN", "before_relaxation": {"source": "a calculated one from the Alexandria database", "space_group": "P4/mmm", "cell": {"a": 4.516, "c": 3.842}, "sites": [["Zr", "2e", 0, 0.5, 0.5], ["Nb", "1a", 0, 0, 0], ["Ga", "1c", 0.5, 0.5, 0]]}}, "notes_on_the_results": {"notes": ["DFT often gives a metal weak moments that the real one lacks, so this one's may not be real."]}, "run_times": {"relaxation_and_ground_state": ["The learned potential PET-MAD, first guess at the structure, which DFT may not use (4 atoms): 9 s on 4 vCPUs (AMD EPYC).", "r²SCAN single point, 11 runs: from 6 s (4 atoms, 384 k-points, light settings) to 44 s (8 atoms, 192 k-points, spin-polarised, light settings) on 4 vCPUs (Intel Xeon), summing to 3.9 min.", "r²SCAN single point (8 atoms, 1,458 k-points, spin-polarised): 67 s on 16 vCPUs (Intel Xeon).", "r²SCAN relaxation, 2 runs (4 atoms, 490 k-points, spin-polarised, 7 steps): 40 to 49 s each on 4 vCPUs (Intel Xeon).", "r²SCAN relaxation, 5 runs: from 12 s (4 atoms, 2,916 k-points, 5 steps) to 75 s (8 atoms, 1,458 k-points, spin-polarised, 4 steps) on 16 vCPUs (Intel Xeon), summing to 2.5 min.", "r²SCAN single point with band energies (8 atoms, 1,458 k-points, bands at 247 k-points, spin-polarised): 66 s on 16 vCPUs (Intel Xeon).", "Together these used 98 vCPU-minutes."]}}